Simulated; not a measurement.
{"material": "amorphous Ge₄₂Se₅₈", "family": "selector and phase-change alloys", "design": {"base": "Se", "second": "Ge", "second_percent": 42, "third": null, "third_percent": 0, "fourth": null, "fourth_percent": 0}, "nominal_atomic_percent": {"Ge": 42.0, "Se": 58.0}, "method": "One cell of this glass, which learned potentials quenched from the melt and DFT then relaxed. One cell's values scatter about the glass's. The melts were cooled under a load, which was chosen to bring six trial glasses near their measured densities. So fast a quench leaves more disorder than a real glass has, and the composition may really crystallise or unmix. VASP then calculated the cells in r²SCAN+rVV10 at one k-point, without spin. A learned potential proposes how the ions follow a strain or a field, and directions in which it slides are pinned. That can leave one cell's modulus a fifth too high. The moduli are Voigt's averages, an upper bound. Neighbours are counted within 0.4 Å of the sum of their covalent radii but not across four-membered rings, and their means are over the atoms. The mean bond length averages each kind of bond's median. The formation energy is from the elements' crystals and molecules, with no correction. The electrons' responses are plain r²SCAN's. The spectrum is of independent electrons on a finer mesh, with the empty bands raised by HSE06's shift. Tauc's line is fitted where α is 100,000 to 400,000 per cm. The index is at 1550 nm, from that spectrum alone. The index leaves out the defects' absorption, below the Tauc gap or under 0.25 eV in r²SCAN. A nearly gapless cell's index can be a fifth from the others'.", "check_against_measurements": {"summary": "Against measurements on chalcogenide films and glasses, this method's mean error, and its root-mean-square error in a change, were: density 3% low and 4% (32 cases, and 1 with no value); Young's modulus 14% low and 20% (32 cases); index 7% high and 11% (18 cases); dielectric constant κ 4% high and 24% (8 cases, and 2 with no value); Tauc gap 22% low and 29% (27 cases). Over amorphous materials of all sorts, they were 1% high and 2% for 50 bond lengths, and 1% high and 13% for 53 coordination numbers. Between like materials the Tauc gap did no better than predicting no change. There were too few cases to judge dielectric constant κ. No formation energy or thermal conductivity was compared.", "properties": {"density": {"bar": "met", "least_change_taken_as_resolved": "10%"}, "Young's modulus": {"bar": "missed, with an error in a change of 20%, against a bar of 13% and 44% for predicting no change", "least_change_taken_as_resolved": "22%"}, "refractive index": {"bar": "missed, with an error in a change of 11%, against a bar of 3.5% and 22% for predicting no change", "least_change_taken_as_resolved": "13%"}, "mean bond length": {"bar": "missed, with an error in a change of 2.7% among films, against a bar of 2% and 22% for predicting no change", "least_change_taken_as_resolved": "4%"}, "mean coordination number": {"bar": "missed, with an error in a change of 13% (15% among films), against a bar of 10% and 69% for predicting no change", "least_change_taken_as_resolved": "17%"}}, "failed": {"Tauc gap, between like materials": "an error in a change of 29%, against a bar of 9% and 24% for predicting no change"}}, "atoms_in_the_cell": {"Ge": 42, "Se": 58}, "density_g_per_cm3": 4.553, "youngs_modulus_gpa": 25.809, "mean_coordination": 2.84, "mean_bond_length_angstrom": 2.432, "formation_energy_ev_per_atom": -0.162, "bulk_modulus_gpa": 19.755, "shear_modulus_gpa": 10.064, "failures": [], "structure_from_the_learned_potential": {"cubic_cell_side_angstrom": 14.046, "positions_angstrom": {"Ge": [[11.478, 5.777, 5.774], [2.61, 11.391, 13.315], [7.274, 8.828, 4.726], [10.395, 1.426, 11.037], [6.087, 1.153, 8.382], [6.997, 4.773, 4.251], [3.546, 12.793, 9.823], [7.136, 6.837, 9.384], [0.15, 2.011, 1.392], [8.924, 3.508, 7.236], [3.878, 3.303, 5.419], [6.179, 11.88, 6.869], [0.489, 7.164, 4.284], [13.882, 4.589, 8.599], [12.727, 11.913, 5.077], [10.905, 9.176, 6.614], [12.187, 1.731, 7.168], [1.521, 0.558, 6.088], [10.168, 2.636, 3.864], [9.397, 10.634, 2.832], [6.185, 12.458, 4.412], [1.069, 4.672, 11.827], [6.884, 0.038, 12.85], [0.644, 10.904, 10.757], [7.429, 6.416, 13.027], [4.511, 6.335, 11.586], [9.546, 9.164, 0.637], [12.67, 4.859, 2.138], [10.081, 12.293, 12.836], [0.745, 10.836, 2.337], [1.355, 9.505, 4.4], [3.498, 13.194, 2.003], [11.053, 9.104, 11.802], [2.223, 7.652, 10.881], [8.505, 0.469, 1.652], [12.296, 9.147, 8.915], [6.956, 9.543, 7.099], [14.018, 0.772, 10.15], [6.722, 3.612, 11.536], [3.818, 6.866, 4.893], [12.619, 2.575, 13.607], [2.04, 1.438, 13.904]], "Se": [[3.936, 12.041, 7.43], [9.305, 1.634, 5.826], [11.815, 10.983, 10.567], [11.05, 4.222, 0.555], [1.131, 13.167, 2.253], [1.96, 5.213, 9.644], [1.025, 6.801, 12.851], [10.709, 11.605, 6.225], [6.728, 10.488, 3.043], [8.848, 9.923, 12.439], [12.953, 3.779, 11.457], [5.521, 1.71, 6.162], [8.976, 9.167, 8.201], [3.827, 5.338, 6.698], [4.108, 1.213, 1.058], [7.58, 13.35, 8.009], [9.477, 8.381, 4.073], [4.503, 1.183, 10.035], [7.934, 1.988, 14.014], [5.432, 4.927, 9.799], [8.781, 5.042, 11.72], [11.727, 0.214, 9.139], [1.814, 13.502, 12.479], [0.685, 8.958, 9.176], [11.811, 0.468, 12.845], [6.353, 8.034, 11.594], [8.232, 7.197, 1.036], [3.514, 9.16, 5.388], [5.519, 5.082, 13.545], [12.627, 7.126, 2.85], [3.253, 10.213, 11.378], [7.553, 5.288, 6.488], [5.368, 8.199, 8.152], [4.443, 11.434, 0.734], [3.833, 12.746, 4.275], [11.327, 7.356, 10.287], [8.847, 4.341, 2.809], [1.09, 12.772, 9.016], [0.613, 2.231, 8.03], [8.755, 13.513, 11.147], [13.828, 6.286, 6.489], [2.331, 6.062, 3.251], [10.698, 0.736, 2.552], [0.438, 10.755, 6.172], [1.861, 2.474, 4.545], [10.961, 4.463, 7.948], [12.452, 11.01, 2.859], [0.893, 9.967, 0.149], [0.731, 4.419, 1.253], [12.318, 3.643, 4.334], [5.099, 3.667, 3.383], [13.191, 0.228, 5.107], [8.195, 12.456, 0.546], [11.771, 8.537, 13.972], [2.792, 3.104, 12.329], [7.964, 2.51, 9.173], [5.982, 6.985, 3.672], [6.832, 0.473, 3.343]]}}, "structure_relaxed_by_dft": {"cubic_cell_side_angstrom": 14.067, "positions_angstrom": {"Ge": [[11.358, 5.806, 5.809], [2.584, 11.453, 13.404], [7.238, 8.842, 4.722], [10.404, 1.322, 10.963], [6.035, 1.219, 8.308], [6.891, 4.778, 4.228], [3.692, 12.854, 9.826], [7.114, 6.791, 9.542], [0.112, 1.976, 1.316], [8.887, 3.519, 7.236], [3.837, 3.312, 5.428], [6.188, 11.876, 6.871], [0.396, 7.217, 4.397], [13.858, 4.531, 8.696], [12.673, 11.989, 5.111], [10.965, 9.205, 6.426], [12.266, 1.722, 7.237], [1.474, 0.492, 6.091], [10.065, 2.639, 3.822], [9.424, 10.652, 2.8], [6.189, 12.495, 4.413], [1.081, 4.798, 11.803], [6.977, 13.917, 12.701], [0.707, 10.921, 10.796], [7.541, 6.355, 13.117], [4.466, 6.223, 11.894], [9.683, 9.168, 0.605], [12.648, 4.876, 2.158], [10.23, 12.189, 12.871], [0.749, 10.928, 2.423], [1.321, 9.551, 4.502], [3.488, 13.35, 2.055], [11.251, 9.047, 11.753], [2.367, 7.767, 10.877], [8.496, 0.368, 1.565], [12.441, 9.168, 8.777], [6.994, 9.52, 7.122], [0.043, 0.755, 10.203], [6.807, 3.582, 11.63], [3.785, 6.899, 4.953], [12.635, 2.639, 13.546], [2.02, 1.501, 13.861]], "Se": [[3.93, 12.058, 7.409], [9.272, 1.645, 5.818], [11.931, 10.967, 10.504], [11.054, 4.23, 0.53], [1.095, 13.289, 2.298], [1.917, 5.278, 9.599], [1.029, 6.93, 12.815], [10.65, 11.665, 6.243], [6.742, 10.523, 3.019], [9.02, 9.853, 12.383], [12.978, 3.879, 11.403], [5.58, 1.781, 6.062], [9.08, 9.008, 8.063], [3.858, 5.34, 6.738], [4.069, 1.327, 1.014], [7.499, 13.386, 8.089], [9.463, 8.423, 4.092], [4.307, 1.328, 9.814], [7.975, 1.832, 13.876], [5.413, 4.93, 9.965], [8.885, 5.022, 11.74], [11.85, 0.103, 9.131], [1.728, 13.543, 12.513], [0.858, 9.034, 9.155], [11.813, 0.526, 12.861], [6.353, 7.962, 11.775], [8.341, 7.225, 1.072], [3.43, 9.138, 5.631], [5.771, 4.895, 13.743], [12.628, 7.163, 2.852], [3.3, 10.172, 11.552], [7.579, 5.336, 6.424], [5.408, 8.265, 8.303], [4.421, 11.57, 0.793], [3.825, 12.846, 4.317], [11.498, 7.349, 10.189], [8.704, 4.292, 2.729], [1.178, 12.819, 9.088], [0.669, 2.19, 8.073], [8.924, 13.312, 11.085], [13.735, 6.255, 6.563], [2.253, 6.131, 3.342], [10.646, 0.722, 2.545], [0.402, 10.9, 6.231], [1.81, 2.459, 4.603], [10.882, 4.528, 7.979], [12.441, 11.08, 2.896], [0.898, 10.02, 0.259], [0.724, 4.367, 1.375], [12.204, 3.669, 4.303], [4.962, 3.695, 3.358], [13.142, 0.285, 5.138], [8.199, 12.361, 0.451], [11.891, 8.461, 13.95], [2.779, 3.167, 12.289], [7.933, 2.517, 9.175], [5.92, 7.009, 3.645], [6.782, 0.442, 3.211]]}}, "run_times": ["melt and quench on a learned NEP in LAMMPS, and an anneal on PET-MAD-S 1.6, 6 runs (100 atoms): 879 to 1,271 s each on 4 vCPUs (AMD EPYC).", "r²SCAN+rVV10 relaxation in VASP, 6 runs (100 atoms): 599 to 1,491 s each on 16 vCPUs (AMD EPYC, Intel Xeon).", "r²SCAN response to a field in VASP, 4 runs (100 atoms): 952 to 1,137 s each on 16 vCPUs (Intel Xeon).", "r²SCAN+rVV10 force constants in VASP, 4 runs (100 atoms): 426 to 960 s each on 16 vCPUs (AMD EPYC, Intel Xeon).", "r²SCAN+rVV10 elastic constants in VASP, 6 runs (100 atoms): 595 to 1,159 s each on 16 vCPUs (AMD EPYC, Intel Xeon).", "HSE06 levels in VASP, 4 runs (100 atoms): 144 to 221 s each on 16 vCPUs (AMD EPYC, Intel Xeon).", "r²SCAN optical spectrum in VASP, 4 runs (100 atoms): 330 to 411 s each on 16 vCPUs (Intel Xeon)."]}